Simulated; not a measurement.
{"formula": "CaScAu2", "space_group": "P4/mmm", "property": "Mössbauer parameters", "of": {"nucleus": "197Au"}, "method": {"name": "r²SCAN", "program": "dft", "known_error": "Those of linear gold(I) were 11 to 38% too small, and those of square-planar gold(III) up to 1.9 mm/s off, most of all where the measured one is near zero."}, "notes": ["Spin–orbit coupling is left out, which can move the gradients at and beside Au. In our tests it moved some heavy elements' by next to nothing, and Bi's in Bi₂Se₃ by over half.", "Where the asymmetry is near 1, the signs and Vzz's axis say little.", "The line was fitted to shifts from −1.47 to +2.45 mm/s, so one outside that range may be further off."], "values": {"sites": {"Au": {"isomer_shift_mm_per_s": null, "quadrupole_splitting_mm_per_s": -2.04, "Vzz_1e21_V_per_m2": -17.2, "asymmetry": 0.87, "Vzz_axis": "at right angles to c"}}}, "structure": {"cell": {"a": 4.97, "c": 3.4}, "sites": [["Ca", "1a", 0, 0, 0], ["Sc", "1c", 0.5, 0.5, 0], ["Au", "2e", 0, 0.5, 0.5]], "relaxed_in": "r²SCAN", "starting_structure": "a calculated one from the Alexandria database"}, "ground_state": {"method": "r²SCAN", "program": "dft", "energy_above_hull_meV_per_atom": 62, "magnetic_order": "none"}, "notes_on_the_results": {"notes": ["The parameters are for atoms at rest. Velocities are for the γ ray of 77.3 keV. The splitting has the sign of eQVzz, for the ground level's tabulated quadrupole moment Q of +547 mb (Stone, IAEA, INDC(NDS)-0833, 2021).", "At Au the isomer shift comes out as +6.06 mm/s.", "By Löwdin's projections in the DFT code, Au's d orbitals hold 9.65 electrons, and dxy + dx²−y² − (dxz + dyz)/2 − dz² is +0.02, with z along the axis of Vzz. These counts move charge from anions to cations, so they compare only between sites with like neighbours, and to about 0.03 electron. A positive imbalance makes Vzz more positive, but uneven p orbitals, which aren't counted, often outweigh it.", "The isomer shift is against a source in Pt, from the density at the nucleus by a straight line that is fitted to the measured shifts of 12 sites. It misses those by nearly a fifth of their range, so the shift isn't given as a value."]}, "run_times": {"this_property": ["r²SCAN single point with electric field gradients (4 atoms, 11,776 k-points): 42 s on 4 vCPUs (Intel Xeon).", "r²SCAN single point with electric field gradients on a coarser k-mesh as a check (4 atoms, 4,608 k-points): 30 s on 4 vCPUs (Intel Xeon).", "r²SCAN single point (4 atoms, 2,560 k-points): 46 s on 4 vCPUs (Intel Xeon).", "Together these used 7.9 vCPU-minutes."]}}